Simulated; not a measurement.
{"formula": "AlSb", "space_group": "F-43m", "property": "a dopant's or impurity's charge states, levels and formation energy", "of": {"defect": "interstitial W"}, "series": ["Guests between the atoms in AlSb (F-43m)", "W between the atoms in different crystals"], "results": {"r²SCAN+rVV10": {"method": {"name": "r²SCAN+rVV10 supercell at one k-point, searched from several starting structures in PBEsol, corrected for its size, and set against HSE06's band edges, with the energies of the states that are stable or nearly so from a larger supercell of 128 atoms at four k-points", "program": "VASP 6.6.1 for the supercells and the alignment of the band edges, and our DFT code for the host's permittivities, gap in HSE06 and competing phases, with our own scripts for the search, the relaxations and the size correction", "known_error": "As it's run here, against 10 measured levels of interstitials (all in Si or Ge), this method was 0.08 eV off on average, or 7% of the gap (18% at worst), where guessing mid-gap is 27% off. Any that it didn't find in the gap (2) count as at its edge. That passed our mark. As it's run here, against 33 measured levels of 4d and 5d metals on a site (21 in Si or Ge), this method was 0.18 eV off on average, or 14% of the gap (35% at worst), and mostly too high, where guessing mid-gap is 26% off. Any that it didn't find in the gap (5) count as at its edge. That passed our mark. The tests of the method as it's run here weren't blind: the calculation, and our rules for which values count, were refined after results on those cases had been seen, though nothing was fitted to them. Formation energies were checked only for 8 interstitial 3d metals in Si, and were 0.43 eV (16%) from measured ones on average, and mostly too low.", "formation_energies": "They are VASP's, all raised by 0.01 eV, which is our DFT code's difference from it on single points at a charge of 0, each with its own elements. That is because VASP's PAW files here are lighter."}, "values": {"host_band_gap_in_HSE06_eV": 1.76, "stable_charges": [2, 1, 0, -1], "transition_levels": [{"charges": "+2/+1", "above_valence_band_eV": 0.21, "below_conduction_band_eV": 1.55}, {"charges": "+1/0", "above_valence_band_eV": 0.64, "below_conduction_band_eV": 1.12}, {"charges": "0/-1", "above_valence_band_eV": 1.74, "below_conduction_band_eV": 0.01}], "formation_energy_with_fermi_level_at_valence_band_top_eV": {"+3": 3.51, "+2": 3.2, "+1": 3.41, "0": 4.05, "-1": 5.79, "-2": 7.88}, "formation_energy_with_fermi_level_in_mid_gap_eV": 4.05, "growth_for_these_energies": {"favours_the_defect": "most", "chemical_potentials_from_elements_at_0_K_eV": {"W": 0.0}, "in_equilibrium_with": ["elemental W"]}, "unpaired_electrons": {"+2": 2, "+1": 1, "0": 0, "-1": 1}, "capture_of_a_carrier": {"check_of_the_relaxation_energy": {"method": "r²SCAN+rVV10 in VASP, on its own structures, corrected for each cell's size", "in_the_first_supercell_at_one_k_point_eV": 0.13, "in_128_atoms_with_four_k_points_eV": 0.13}, "charge_before": 1, "captures": "electron", "zero_phonon_line_eV": 1.12, "relaxation_energy_eV": 0.13, "mean_phonon_energy_meV": 27, "huang_rhys_factor": 4.9, "classical_barrier_to_nonradiative_capture_eV": 1.8, "emission_peak_if_radiative_eV": 0.98, "emission_width_at_300_K_eV": 0.21}}, "bader_charges": {"method": "Bader's partition of r²SCAN+rVV10's density in our DFT code, on VASP's structures and spins, in units of e. They are usually much smaller than formal charges.", "by_the_cell's_charge": {"+2": {"guest": -0.2, "nearest_neighbours": [{"element": "Al", "count": 4, "mean_charge": 1.82, "in_the_perfect_crystal": 1.84}, {"element": "Sb", "count": 6, "mean_charge": -1.63, "in_the_perfect_crystal": -1.84}]}, "+1": {"guest": -0.48, "nearest_neighbours": [{"element": "Al", "count": 4, "mean_charge": 1.85, "in_the_perfect_crystal": 1.84}, {"element": "Sb", "count": 6, "mean_charge": -1.68, "in_the_perfect_crystal": -1.84}]}, "0": {"guest": -0.76, "nearest_neighbours": [{"element": "Al", "count": 4, "mean_charge": 1.86, "in_the_perfect_crystal": 1.84}, {"element": "Sb", "count": 6, "mean_charge": -1.73, "in_the_perfect_crystal": -1.84}]}, "−1": {"guest": -1.01, "nearest_neighbours": [{"element": "Al", "count": 4, "mean_charge": 1.86, "in_the_perfect_crystal": 1.84}, {"element": "Sb", "count": 6, "mean_charge": -1.75, "in_the_perfect_crystal": -1.84}]}}}, "second_code": {"method": "Our DFT code repeated the stable states in r²SCAN+rVV10 as single points on VASP's structures and spins, with its own PAW files and its own energies of the elements. It then searched each for a lower electronic state, with the spin free and the atoms held. The structures, the band edges, any change in a larger supercell and any hydrogen-like estimate are taken from the first calculation, so those aren't checked.", "levels_above_valence_band": {"(+2/+1)": {"VASP_eV": 0.21, "dft_eV": 0.24, "difference_as_percent_of_the_gap": 1.7}, "(+1/0)": {"VASP_eV": 0.64, "dft_eV": 0.66, "difference_as_percent_of_the_gap": 1.2}, "(0/−1)": {"VASP_eV": 1.74, "dft_eV": 1.76, "difference_as_percent_of_the_gap": 1.2}}, "formation_energy_from_the_elements_in_mid_gap": {"VASP_eV": 4.04, "dft_eV": 4.05, "difference_as_percent": 0.3}, "search_by_charge": {"+2": "It found no state more than 0.05 eV lower.", "+1": "It found no state more than 0.05 eV lower.", "0": "It found no state more than 0.05 eV lower.", "−1": "It found no state more than 0.05 eV lower."}}, "g0w0": {"method": "Our DFT code ran G₀W₀ from r²SCAN, without spin–orbit coupling, on the host's own cell, with a k-mesh of 4×4×4, and on the defect's closed shells, with the supercell's 54 sites and one k-point. A closed shell's quasiparticle gives the level with the atoms held, and our own code corrects that for the cell's size, taking its charge as a point. VASP's energy of the relaxation that follows is added where an electron leaves, and subtracted where one arrives. A level that takes several electrons at once is the mean of its steps. These levels weren't converged in the cell's size or checked against measurements, and a d or f level can depend strongly on the functional from which G₀W₀ starts.", "host's_gap_eV": 1.95, "levels": {"(+1/0)": {"r²SCAN+rVV10's_level_as_percent_of_HSE06's_gap": 36, "G₀W₀'s_level_above_its_valence_band_eV": 0.69, "as_percent_of_its_gap": 36, "steps": [{"from_charge": 0, "to_charge": 1, "G₀W₀'s_level_with_the_atoms_held_eV": 0.6, "r²SCAN+rVV10's_relaxation_energy_eV": 0.12, "change_in_a_larger_supercell_eV": -0.04}]}}}}, "HSE06": {"method": {"name": "HSE06 supercell at one k-point, with the atoms relaxed from where r²SCAN+rVV10 left them after a search in PBEsol, and corrected for its size, with r²SCAN+rVV10's changes of energy in a larger supercell of 128 atoms at four k-points", "program": "Our DFT code, after the semilocal runs in VASP 6.6.1, with our own scripts for the search, the relaxations and the size correction", "known_error": "As it's run here, against 9 measured levels of interstitials (all in Si or Ge), this method was 0.13 eV off on average, or 12% of the gap (28% at worst), where guessing mid-gap is 26% off. Any that it didn't find in the gap (2) count as at its edge. That missed our pass mark, since it lacked over a fifth of the levels. It gave no value for 1 more. As it's run here, against 33 measured levels of 4d and 5d metals on a site (21 in Si or Ge), this method was 0.12 eV off on average, or 10% of the gap (32% at worst), and mostly too high, where guessing mid-gap is 26% off. Any that it didn't find in the gap (6) count as at its edge. That passed our mark. The tests of the method as it's run here weren't blind: the calculation, and our rules for which values count, were refined after results on those cases had been seen, though nothing was fitted to them."}, "values": {"host_band_gap_eV": 1.76, "stable_charges": [2, 1, 0], "transition_levels": [{"charges": "+2/+1", "above_valence_band_eV": 0.16, "below_conduction_band_eV": 1.6}, {"charges": "+1/0", "above_valence_band_eV": 0.6, "below_conduction_band_eV": 1.16}], "capture_of_a_carrier": {"check_of_the_relaxation_energy": {"method": "r²SCAN+rVV10 in VASP, on its own structures, corrected for each cell's size", "in_the_first_supercell_at_one_k_point_eV": 0.13, "in_128_atoms_with_four_k_points_eV": 0.13}, "charge_before": 1, "captures": "electron", "zero_phonon_line_eV": 1.16, "relaxation_energy_eV": 0.14, "mean_phonon_energy_meV": 31, "huang_rhys_factor": 4.5, "classical_barrier_to_nonradiative_capture_eV": 1.85, "emission_peak_if_radiative_eV": 1.02, "emission_width_at_300_K_eV": 0.21}}}, "DD-RSH-CAM": {"method": {"name": "DD-RSH-CAM supercell at one k-point, with the atoms relaxed from where r²SCAN+rVV10 left them after a search in PBEsol, and corrected for its size, with r²SCAN+rVV10's changes of energy in a larger supercell of 128 atoms at four k-points", "program": "Our DFT code, after the semilocal runs in VASP 6.6.1, with our own scripts for the search, the relaxations and the size correction", "known_error": "As it's run here, against 9 measured levels of interstitials (all in Si or Ge), this method was 0.23 eV off on average, or 20% of the gap (54% at worst), and mostly too high, where guessing mid-gap is 26% off. Any that it didn't find in the gap (2) count as at its edge. That missed our pass mark, since it lacked over a fifth of the levels. It gave no value for 1 more. As it's run here, against 31 measured levels of 4d and 5d metals on a site (21 in Si or Ge), this method was 0.17 eV off on average, or 13% of the gap (32% at worst), and mostly too high, where guessing mid-gap is 25% off. Any that it didn't find in the gap (6) count as at its edge. That passed our mark. It gave no value for 2 more. The tests of the method as it's run here weren't blind: the calculation, and our rules for which values count, were refined after results on those cases had been seen, though nothing was fitted to them."}, "values": {"host_band_gap_eV": 1.79, "stable_charges": null, "transition_levels": [{"charges": "+2/+1", "above_valence_band_eV": 0.2, "below_conduction_band_eV": 1.59}, {"charges": "+1/0", "above_valence_band_eV": 0.62, "below_conduction_band_eV": 1.17}, {"charges": "0/-1", "above_valence_band_eV": null, "below_conduction_band_eV": null}], "capture_of_a_carrier": {"check_of_the_relaxation_energy": {"method": "r²SCAN+rVV10 in VASP, on its own structures, corrected for each cell's size", "in_the_first_supercell_at_one_k_point_eV": 0.13, "in_128_atoms_with_four_k_points_eV": 0.13}, "charge_before": 1, "captures": "electron", "zero_phonon_line_eV": 1.17, "relaxation_energy_eV": 0.14, "mean_phonon_energy_meV": 31, "huang_rhys_factor": 4.5, "classical_barrier_to_nonradiative_capture_eV": 1.9, "emission_peak_if_radiative_eV": 1.03, "emission_width_at_300_K_eV": 0.21}}}}, "agreement": "The functionals r²SCAN+rVV10 and HSE06 agree that this defect can turn positive (a donor level), but not on whether it can also turn negative (an acceptor level): in r²SCAN+rVV10 it is stable at a charge of +2, +1, 0 and −1; in HSE06 at +2, +1 and 0. A level counts here however deep it is, and needn't dope the crystal. The defect has no settled list of charges in DD-RSH-CAM. Of the levels that can be compared, (+2/+1) differs most: r²SCAN+rVV10, HSE06 and DD-RSH-CAM put it 12%, 9% and 11% of the way up their gaps, and differ by 3% of the gap. Levels that aren't settled in DD-RSH-CAM are left out of this comparison, and may differ more. These results aren't independent: the hybrids start from r²SCAN+rVV10's structures and spins, or from each other's, and try no other charge, and r²SCAN+rVV10 takes HSE06's band edges.", "formation_energy_from_the_elements_in_mid_gap": {"about": "The guest comes from its element at 0 K, and any atom that it replaces returns to its own, so no compound limits their chemical potentials. The Fermi level is in the middle of HSE06's gap, and each method has its own lowest charge there. The elements have r²SCAN's structures and magnetic orders in each method, but for weak moments and moves worth under 0.05 eV, and any change that r²SCAN found in a larger supercell is added in each. Unless it's noted otherwise, the r²SCAN and rev-vdW-DF2 values are VASP's, shifted by our DFT code's difference from it on single points in r²SCAN. The HSE06 value comes from the same code and supercells as its levels, with no dispersion forces. The rev-vdW-DF2 value comes from single points in VASP on r²SCAN's structures and spins, at each charge within 0.5 eV of the lowest in r²SCAN. HSE06's and rev-vdW-DF2's formation energies haven't been checked against measurements. HSE06's value rests on elemental W, and a hybrid is poorly suited to a metal with partly filled d bands.", "r²SCAN+rVV10": {"program": "VASP, shifted towards our DFT code", "charge": 0, "energy_eV": 4.05}, "HSE06": {"program": "our DFT code", "charge": 0, "energy_eV": 4.07, "by_charge_with_fermi_level_at_valence_band_top_eV": {"+2": 3.32, "+1": 3.47, "0": 4.07}}, "rev-vdW-DF2": {"program": "VASP, shifted towards our DFT code", "charge": 0, "energy_eV": 4.04}, "agreement": {"on_the_sign": "they agree", "spread_eV": 0.03, "spread_as_percent_of_the_mean_size": 1}}, "explaining_quantities": {"about": "These are for the first supercell, and the charges that came out stable, except those whose energy is only an estimate. Each functional relaxes from the last one's structure, and stops once it's predicted to gain under 8 meV more (16 in r²SCAN, after its first step), so distances may be a few hundredths of an Å off its own minimum, or still the last one's. One k-point can split bonds that should be equal, by as much as 6% for a soft centre in a narrow gap, and so a splitting of that size doesn't show a real distortion. A guest's move off its site may be false too. Orbitals are Kohn–Sham ones at the supercell's one k-point, which misses the band edges, and count from that functional's own valence-band top with no correction for the cell's charge, so they aren't transition levels. The nearest atoms needn't all be bonded.", "host_band_edges_on_r²SCAN+rVV10's_structure_with_the_mean_potentials_aligned": {"r²SCAN+rVV10": {"valence_band_top_eV": 0.0, "conduction_band_bottom_eV": 1.42}, "HSE06": {"valence_band_top_eV": -0.26, "conduction_band_bottom_eV": 1.49}}, "host_static_permittivity_in_r²SCAN_principal_values": [11.5, 11.5, 11.5], "r²SCAN+rVV10": {"moments_and_shares": "within VASP's atomic spheres", "by_charge": {"+2": {"nearest_atoms_Å": {"Al": [2.66, 2.71, 2.79, 2.79], "Sb": [3.03, 3.03, 3.04, 3.08, 3.09, 3.14]}, "largest_move_of_a_host_atom_Å": 0.12, "the_cell's_moment_μB": 2, "moment_on_the_guest_μB": 1.33, "highest_filled_orbital": {"eV": -0.09, "percent_on_the_guest": 67}, "lowest_empty_orbital": {"eV": 0.43, "percent_on_the_guest": 69}}, "+1": {"no_atom_moved_in_this_functional": true, "nearest_atoms_Å": {"Al": [2.62, 2.63, 2.77, 2.77], "Sb": [2.97, 3.07, 3.08, 3.08, 3.08, 3.11]}, "largest_move_of_a_host_atom_Å": 0.13, "the_cell's_moment_μB": 1, "moment_on_the_guest_μB": 0.67, "highest_filled_orbital": {"eV": 0.17, "percent_on_the_guest": 64}, "lowest_empty_orbital": {"eV": 0.71, "percent_on_the_guest": 69}}, "0": {"no_atom_moved_in_this_functional": true, "nearest_atoms_Å": {"Al": [2.63, 2.64, 2.69, 2.7], "Sb": [3.06, 3.06, 3.07, 3.07, 3.07, 3.09]}, "largest_move_of_a_host_atom_Å": 0.03, "the_cell's_moment_μB": 0, "highest_filled_orbital": {"eV": 0.4, "percent_on_the_guest": 66}, "lowest_empty_orbital": {"eV": 1.49, "percent_on_the_guest": 37}}, "-1": {"no_atom_moved_in_this_functional": true, "nearest_atoms_Å": {"Al": [2.61, 2.62, 2.68, 2.68], "Sb": [3.06, 3.06, 3.07, 3.07, 3.1, 3.12]}, "largest_move_of_a_host_atom_Å": 0.05, "the_cell's_moment_μB": 1, "moment_on_the_guest_μB": 0.24, "highest_filled_orbital": {"eV": 1.39, "percent_on_the_guest": 39}, "lowest_empty_orbital": {"eV": 1.59, "percent_on_the_guest": 36}}}}, "HSE06": {"moments_and_shares": "Hirshfeld's and Voronoi's, in our DFT code", "by_charge": {"+2": {"nearest_atoms_Å": {"Al": [2.67, 2.73, 2.81, 2.81], "Sb": [3.02, 3.03, 3.03, 3.07, 3.08, 3.12]}, "largest_move_of_a_host_atom_Å": 0.14, "the_cell's_moment_μB": 2, "moment_on_the_guest_μB": 1.37, "highest_filled_orbital": {"eV": -0.16, "percent_on_the_guest": 39}, "lowest_empty_orbital": {"eV": 0.9, "percent_on_the_guest": 40}}, "+1": {"nearest_atoms_Å": {"Al": [2.63, 2.64, 2.78, 2.79], "Sb": [2.99, 3.08, 3.08, 3.08, 3.08, 3.1]}, "largest_move_of_a_host_atom_Å": 0.13, "the_cell's_moment_μB": 1, "moment_on_the_guest_μB": 0.69, "highest_filled_orbital": {"eV": 0.15, "percent_on_the_guest": 37}, "lowest_empty_orbital": {"eV": 1.18, "percent_on_the_guest": 40}}, "0": {"nearest_atoms_Å": {"Al": [2.62, 2.64, 2.68, 2.69], "Sb": [3.08, 3.08, 3.08, 3.08, 3.08, 3.1]}, "largest_move_of_a_host_atom_Å": 0.03, "the_cell's_moment_μB": 0, "highest_filled_orbital": {"eV": 0.38, "percent_on_the_guest": 38}, "lowest_empty_orbital": {"eV": 1.88, "percent_on_the_guest": 14}}}}, "DD-RSH-CAM": {"moments_and_shares": "Hirshfeld's and Voronoi's, in our DFT code", "by_charge": {"+2": {"is_settled": false, "nearest_atoms_Å": {"Al": [2.67, 2.74, 2.81, 2.81], "Sb": [3.02, 3.03, 3.03, 3.07, 3.08, 3.12]}, "largest_move_of_a_host_atom_Å": 0.14, "the_cell's_moment_μB": 2, "moment_on_the_guest_μB": 1.42, "highest_filled_orbital": {"eV": -0.18, "percent_on_the_guest": 38}, "lowest_empty_orbital": {"eV": 1.0, "percent_on_the_guest": 38}}, "+1": {"is_settled": false, "nearest_atoms_Å": {"Al": [2.63, 2.64, 2.78, 2.79], "Sb": [2.99, 3.08, 3.08, 3.08, 3.08, 3.1]}, "largest_move_of_a_host_atom_Å": 0.13, "the_cell's_moment_μB": 1, "moment_on_the_guest_μB": 0.72, "highest_filled_orbital": {"eV": 0.11, "percent_on_the_guest": 36}, "lowest_empty_orbital": {"eV": 1.28, "percent_on_the_guest": 38}}, "0": {"is_settled": false, "no_atom_moved_in_this_functional": true, "nearest_atoms_Å": {"Al": [2.63, 2.64, 2.69, 2.7], "Sb": [3.06, 3.06, 3.07, 3.07, 3.07, 3.09]}, "largest_move_of_a_host_atom_Å": 0.03, "the_cell's_moment_μB": 0, "highest_filled_orbital": {"eV": 0.32, "percent_on_the_guest": 37}, "lowest_empty_orbital": {"eV": 1.95, "percent_on_the_guest": 13}}, "-1": {"is_settled": false, "no_atom_moved_in_this_functional": true, "nearest_atoms_Å": {"Al": [2.61, 2.62, 2.68, 2.68], "Sb": [3.06, 3.06, 3.07, 3.07, 3.1, 3.12]}, "largest_move_of_a_host_atom_Å": 0.05, "the_cell's_moment_μB": 1, "moment_on_the_guest_μB": 0.2, "highest_filled_orbital": {"eV": 1.54, "percent_on_the_guest": 14}, "lowest_empty_orbital": {"eV": 2.02, "percent_on_the_guest": 12}}}}}, "structure": {"host": {"relaxed_in": "r²SCAN+rVV10", "relaxed_by": "our DFT code", "cell": {"a": 6.158}, "sites": [["Al", "4a", 0, 0, 0], ["Sb", "4c", 0.25, 0.25, 0.25]], "starting_structure": "a measured one from the Crystallography Open Database"}, "defect_in_r²SCAN+rVV10": {"supercell_vectors_Å": [[9.237, 0.0, -9.237], [0.0, 9.237, -9.237], [9.237, 9.237, 0.0]], "the_16_nearest_atoms_from_the_guest_by_charge_Å": {"+2": [["Al", 1.52, 1.57, 1.52], ["Al", -1.54, 1.62, -1.54], ["Al", 1.64, -1.6, -1.59], ["Al", -1.6, -1.6, 1.63], ["Sb", 0.0, -3.03, 0.0], ["Sb", 0.02, -0.02, -3.03], ["Sb", -3.04, -0.02, 0.02], ["Sb", -0.02, -0.02, 3.08], ["Sb", 3.09, -0.02, -0.02], ["Sb", 0.0, 3.14, 0.0], ["Al", -1.56, -4.61, -1.56], ["Al", 1.57, 1.56, -4.6], ["Al", -1.56, -1.56, -4.61], ["Al", -4.61, 1.57, 1.57], ["Al", 1.57, -4.61, 1.57], ["Al", -4.61, -1.56, -1.56]], "+1": [["Al", 1.51, 1.52, 1.51], ["Al", -1.52, 1.53, -1.51], ["Al", -1.63, -1.54, 1.62], ["Al", 1.63, -1.55, -1.62], ["Sb", 0.0, -2.97, 0.0], ["Sb", 0.05, -0.01, -3.07], ["Sb", -0.04, -0.01, 3.07], ["Sb", 3.08, -0.01, -0.03], ["Sb", -3.08, 0.0, 0.04], ["Sb", 0.0, 3.11, 0.0], ["Al", -1.54, -4.58, -1.54], ["Al", 1.55, -4.58, 1.55], ["Al", -1.55, -1.54, -4.61], ["Al", -4.61, -1.55, -1.55], ["Al", 1.55, -1.55, 4.61], ["Al", 4.62, -1.55, 1.55]], "0": [["Al", 1.52, 1.52, 1.52], ["Al", -1.52, 1.52, -1.53], ["Al", -1.54, -1.57, 1.54], ["Al", 1.55, -1.57, -1.55], ["Sb", 3.06, 0.0, -0.02], ["Sb", -3.06, 0.0, 0.02], ["Sb", 0.02, 0.0, -3.07], ["Sb", -0.02, 0.0, 3.07], ["Sb", 0.0, 3.07, -0.01], ["Sb", 0.01, -3.09, 0.0], ["Al", -1.55, 4.6, 1.54], ["Al", 1.55, 4.6, -1.55], ["Al", -4.6, -1.56, -1.54], ["Al", 4.6, -1.56, 1.53], ["Al", 4.6, 1.53, -1.56], ["Al", -4.6, 1.54, 1.56]], "-1": [["Al", 1.5, 1.51, 1.51], ["Al", -1.51, 1.52, -1.52], ["Al", -1.52, -1.59, 1.53], ["Al", 1.52, -1.59, -1.53], ["Sb", -3.06, 0.0, 0.04], ["Sb", 3.06, -0.01, -0.04], ["Sb", 0.04, 0.0, -3.07], ["Sb", -0.03, -0.01, 3.07], ["Sb", 0.0, 3.1, 0.0], ["Sb", 0.01, -3.12, 0.0], ["Al", -4.59, -1.55, -1.52], ["Al", 4.59, -1.55, 1.52], ["Al", -1.52, -1.55, -4.59], ["Al", 1.53, -1.55, 4.6], ["Al", 4.6, 1.52, -1.56], ["Al", -4.6, 1.53, 1.56]]}}}, "notes": {"on all the methods": ["Charges from +4 to −2 were calculated, in a supercell of 54 atoms whose images lie 13.1 Å apart. There, at one mean-value k-point, away from Γ, VASP relaxed 106 defect structures with PBEsol, and then, with r²SCAN+rVV10, the best at each charge that the defect held. A relaxation stops, often at its first step in the second functional, once it is predicted to gain under 4 meV more in the first or 8 meV in the second (16 after its first step), and that gain is counted. One that runs out of steps may have up to 50 meV left. The size correction (after Kumagai and Oba) uses a static permittivity of 11.5. Of the structures in PBEsol, 72 began from random places, at charges of +3, +2, +1, 0, −1 and −2. Where PBEsol left other forms near the best there, the lowest few were relaxed in r²SCAN+rVV10 too. Last, two in PBEsol began from the best structure of a nearby charge. That stage, with its finds carried to nearby charges, lowered the first supercell's own state by 0.07 eV at −2.", "Only its likeliest places and some random ones were calculated, so a lower one may have been missed.", "A guest that takes a host atom's site, and leaves that atom between the others, can count as this defect too, but the search often misses such forms. The values aren't compared with those of the two as separate defects, which may cost less.", "Only the nearest neighbours are listed, so longer bonds may be left out.", "Every value leaves out spin–orbit coupling, which in r²SCAN+rVV10 narrows the host's gap by 0.21 eV (14%). It is strong in the 5d shell of W, so any level or spin that involves that shell is less sure.", "The host was relaxed with its symmetry kept. On a coarser k-mesh that both codes took, VASP's gap with the supercell's PAW files differs from our DFT code's in HSE06 by +0.052 eV (+3.0%), and in DD-RSH-CAM by +0.204 eV (+11.4%). The conduction-band bottom is set by our DFT code's gap, so depths below it from VASP's cells would change by as much against VASP's own.", "DD-RSH-CAM's share of exact exchange comes from the electronic permittivity in r²SCAN, and wasn't made self-consistent. Fitted to the screening in the random-phase approximation on r²SCAN's bands, its inverse range is 1.14 Å⁻¹.", "The search can still miss a lower structure. In 91 settled defects of a random sample, twelve further random starting structures at each charge that they held lowered the least energy at some Fermi level by over 0.1 eV in 11, in r²SCAN's first supercell. The median of those falls was 0.4 eV (17% of the gap), and the largest 1.9 eV. Counting unstable charges too, 27 of 424 states fell by over 0.1 eV. This record's values include no such further random structures.", "At a charge of −2, the stage with random starts replaced the search's earlier state, for a gain of under 0.5 eV. That earlier state didn't go on to any larger supercell or hybrid, where it could be the lower. ", "To scale any error here, 0.1 eV is 5.7% of this crystal's gap in HSE06. The tests and other runs of ours that the methods' notes cite mostly used earlier builds of the programs."], "on r²SCAN+rVV10": ["Aligned by the mean electrostatic potential, HSE06's valence-band top lies 0.26 eV below r²SCAN+rVV10's, and its conduction-band bottom 0.07 eV above r²SCAN+rVV10's, whose gap is 1.42 eV with the supercell's settings. Unless it is said below, a deep level stays put while those edges move, so its depth changes by that edge's shift.", "With r²SCAN+rVV10, VASP also relaxed the states that are stable or nearly so in a larger supercell, of 128 atoms whose images lie 17.4 Å apart, and corrected them likewise. That changed their energies by +0.01 eV at +2, +0.05 eV at +1, +0.01 eV at 0 and −0.06 eV at −1. In that cell they and the perfect crystal were last relaxed with four k-points in place of one, which by itself changed their energies by up to 0.04 eV. The results include those changes, while the structures and the relaxation that follows a capture are the first cell's. Any other charge takes the change of the nearest one that was repeated. Counting from the valence-band top, the first cell alone gave (+2/+1) at 0.17 eV; (+1/0) at 0.67 eV.", "At a charge of +2, with two unpaired electrons and 81% of the atoms' spin on one W, it has 4 Al at 2.66 to 2.79 Å and 6 Sb at 3.03 to 3.14 Å. At a charge of +1, with one unpaired electron and 78% of the atoms' spin on one W, it has 4 Al at 2.62 to 2.77 Å and 6 Sb at 2.97 to 3.11 Å. At a charge of 0, it has 4 Al at 2.63 to 2.70 Å and 6 Sb at 3.07 Å. At a charge of −1, with one unpaired electron and 58% of the atoms' spin on one W, it has 4 Al at 2.61 to 2.68 Å and 6 Sb at 3.06 to 3.12 Å.", "At a charge of −2 it or the atoms near it can rearrange, but the best such structure that was found misses being stable by 0.34 eV where it comes nearest: it has 4 Al at 2.53 to 2.60 Å and 5 Sb at 2.96 to 2.99 Å, and one Sb atom has moved 0.8 Å away from it.", "At a charge of +1 the defect can capture an electron from the conduction-band bottom, which frees 1.12 eV. The atoms then move, by 2.2 amu^½ Å in mass-weighted distance, and give 0.13 eV to phonons, so the emission peaks at 0.98 eV. By the forces that set off that motion, the phonons' mean energy is 27 meV, and so the Huang–Rhys factor is 4.9. That makes the band 0.14 eV wide at half its height in the cold, and 0.21 eV at 300 K. The two states' parabolas cross 1.8 eV up, which is the classical barrier to capture without light. Any error in HSE06's gap passes into these energies. Stiff modes rule the phonons' mean energy, so the Huang–Rhys factor is a lower bound. This isn't the light of a transition within W's own d or f shells, which wasn't calculated. In our tests of an earlier version of this method in GaN, emission peaks were 0.15 to 0.9 eV too low, or 4 to 26% of its gap.", "Where W has a partly filled d or f shell, its levels are less sure, since r²SCAN misplaces such a shell. That near the valence-band top, and at so high a charge, (+2/+1) may not lie in the gap at all, given the error of the correction for the cell's size.", "With the Fermi level at the valence-band top, the formation energy is 5.05 eV at a charge of +4. By these runs that charge is never stable, and in a larger cell the defect may not keep it.", "At a charge of +3, where it isn't stable, the last carriers may be the band's own, which only so small a cell holds near the defect. The size correction reaches 1.6 eV in the first supercell, so the energy at a charge of +3 is less sure. The level (+2/+1) lies inside r²SCAN's own valence band, and would leave the gap if it moved with that edge to HSE06's. The level (0/−1) lies inside r²SCAN's own conduction band, and would leave the gap if it moved with that edge to HSE06's. The level (0/−1) lies so near the conduction-band bottom that the charge −1 may not be stable.", "The chemical potentials rest on energies at 0 K in r²SCAN+rVV10, by our DFT code, of the elements, the host and any competing phases, each relaxed within its symmetry and searched for lower magnetic states in small cells. Those phases were picked from lists of known and predicted crystals by earlier calculations and learned potentials' estimates, so one may have been missed. Unmeasured cells that seem to be only the host with a little of the guest weren't counted."], "on HSE06": ["Our DFT code then relaxed the perfect cell and nine of the defect's structures in HSE06, on the same lattice but without dispersion forces. The perfect cell's atoms hardly moved. The valence-band top is the perfect cell's highest level, moved by HSE06's step from its k-point to the true top, and the gap of 1.8 eV is HSE06's by our DFT code.", "At each structure's end our DFT code searched for a lower electronic state, with the net spin free. The atoms were held in that search, so it can miss a state that is lower only once they have moved. At a charge of +4 it found a state 0.45 eV lower, with a net moment of 2.0 μB, which isn't counted, since a carrier is in a band or a wide orbital there, which gains too much by exchange with itself in so small a cell.", "With r²SCAN+rVV10, VASP also relaxed the states that are stable or nearly so in a larger supercell, of 128 atoms whose images lie 17.4 Å apart, and corrected them likewise. That changed their energies by +0.01 eV at +2, +0.05 eV at +1, +0.01 eV at 0 and −0.06 eV at −1. In that cell they and the perfect crystal were last relaxed with four k-points in place of one, which by itself changed their energies by up to 0.04 eV. HSE06 wasn't run in that cell, and its energies at those charges are given the same changes. Any other charge takes the change of the nearest one that was repeated.", "As the Fermi level rises through the gap, the defect's charge goes from +2 to +1, then 0. (+2/+1) lies 0.16 eV above the valence-band top and 1.60 eV below the conduction-band bottom. (+1/0) lies 0.60 eV above the valence-band top and 1.16 eV below the conduction-band bottom. No negative state was found to be stable in the gap (though the crossing (0/−1) lies only 0.03 eV inside the conduction band).", "Counting from the valence-band top, the study from r²SCAN+rVV10's energies, in the same gap, has (+2/+1) at 0.21 eV; (+1/0) at 0.64 eV; (0/−1) at 1.74 eV.", "At a charge of +2, with two unpaired electrons and 68% of the atoms' spin on one W, it has 4 Al at 2.67 to 2.81 Å and 6 Sb at 3.02 to 3.12 Å. At a charge of +1, with one unpaired electron and 67% of the atoms' spin on one W, it has 4 Al at 2.63 to 2.79 Å and 6 Sb at 2.99 to 3.10 Å. At a charge of 0, it has 4 Al at 2.62 to 2.69 Å and 6 Sb at 3.08 Å.", "At a charge of −2 it can rearrange, but the best such structure that was found misses being stable by 0.30 eV where it comes nearest: it has 4 Al at 2.53 to 2.59 Å and 5 Sb at 2.97 Å, and one Sb atom has moved 0.8 Å away from it.", "The defect's own relaxation in HSE06 gained 0.02 eV at +4, 0.01 eV at +3, 0.01 eV at +2, 0.01 eV at +1, 0.00 eV at 0, 0.01 eV at −1 and 0.01 eV at −2.", "At a charge of +1 the defect can capture an electron from the conduction-band bottom, which frees 1.16 eV. The atoms then move, by 2.1 amu^½ Å in mass-weighted distance, and give 0.14 eV to phonons, so the emission peaks at 1.02 eV. Of that relaxation, 0.02 eV is the correction for the cell's size, mostly for the ions' polarisation beyond it. The motion and its forces are only those within the cell. By the forces that set off that motion, the phonons' mean energy is 31 meV, and so the Huang–Rhys factor is 4.5. That makes the band 0.16 eV wide at half its height in the cold, and 0.21 eV at 300 K. The two states' parabolas cross 1.8 eV up, which is the classical barrier to capture without light. Any error in HSE06's gap passes into these energies. Stiff modes rule the phonons' mean energy, so the Huang–Rhys factor is a lower bound. This isn't the light of a transition within W's own d or f shells, which wasn't calculated. This hybrid's light, as it's calculated here, wasn't checked against measurement.", "Where W has a partly filled d or f shell, its levels are less sure, since its starting structures and spins come from semilocal functionals, and a hybrid too can misplace such a shell. That near the valence-band top, and at so high a charge, (+2/+1) may not lie in the gap at all, given the error of the correction for the cell's size."], "on DD-RSH-CAM": ["Our DFT code then relaxed the perfect cell and nine of the defect's structures in DD-RSH-CAM, on the same lattice but without dispersion forces. The perfect cell's atoms hardly moved. The valence-band top is the perfect cell's highest level, moved by DD-RSH-CAM's step from its k-point to the true top, and the gap of 1.8 eV is DD-RSH-CAM's by our DFT code. DD-RSH-CAM's share of exact exchange falls from 100% at short range to 10% at long range, which is the inverse of the crystal's electronic permittivity, and is half way between at 0.4 Å.", "A carrier is widely spread in the hybrid. Such an electron's level is less sure, and for interstitial 3d metals in Si has come out too shallow. The levels beside a charge of −1 aren't settled.", "At each structure's end our DFT code searched for a lower electronic state, with the net spin free. The atoms were held in that search, so it can miss a state that is lower only once they have moved. At a charge of +4 it found a state 0.55 eV lower, with a net moment of 2.0 μB, which isn't counted, since a carrier is in a band or a wide orbital there, which gains too much by exchange with itself in so small a cell.", "With r²SCAN+rVV10, VASP also relaxed the states that are stable or nearly so in a larger supercell, of 128 atoms whose images lie 17.4 Å apart, and corrected them likewise. That changed their energies by +0.01 eV at +2, +0.05 eV at +1, +0.01 eV at 0 and −0.06 eV at −1. In that cell they and the perfect crystal were last relaxed with four k-points in place of one, which by itself changed their energies by up to 0.04 eV. DD-RSH-CAM wasn't run in that cell, and its energies at those charges are given the same changes. Any other charge takes the change of the nearest one that was repeated.", "As the Fermi level rises through the gap, the defect's charge seems to go from +2 to +1, then 0, then −1. (+2/+1) lies 0.20 eV above the valence-band top and 1.59 eV below the conduction-band bottom. (+1/0) lies 0.62 eV above the valence-band top and 1.17 eV below the conduction-band bottom. (0/−1) isn't settled, and came out 1.79 eV above the valence-band top and 0.00 eV below the conduction-band bottom.", "Counting from the valence-band top, the study from r²SCAN+rVV10's energies, in HSE06's gap of 1.8 eV, has (+2/+1) at 0.21 eV; (+1/0) at 0.64 eV; (0/−1) at 1.74 eV. That puts (+2/+1) 1.55 eV, (+1/0) 1.12 eV and (0/−1) 0.01 eV below HSE06's conduction-band bottom.", "At a charge of +2, with two unpaired electrons and 70% of the atoms' spin on one W, it has 4 Al at 2.67 to 2.81 Å and 6 Sb at 3.02 to 3.12 Å. At a charge of +1, with one unpaired electron and 70% of the atoms' spin on one W, it has 4 Al at 2.63 to 2.79 Å and 6 Sb at 2.99 to 3.10 Å. At a charge of 0, it has 4 Al at 2.63 to 2.70 Å and 6 Sb at 3.07 Å. At a charge of −1, with one unpaired electron, it has 4 Al at 2.61 to 2.68 Å and 6 Sb at 3.06 to 3.12 Å.", "At a charge of −2 it can rearrange, but the best such structure that was found misses being stable by 0.27 eV where it comes nearest: it has 4 Al at 2.53 to 2.59 Å and 5 Sb at 2.97 Å, and one Sb atom has moved 0.8 Å away from it.", "The defect's own relaxation in DD-RSH-CAM gained 0.01 eV at +4, 0.02 eV at +3, 0.01 eV at +2, 0.01 eV at +1, 0.00 eV at 0, 0.00 eV at −1 and 0.01 eV at −2. At a charge of −1 a carrier has a wide orbital, which in so small a cell gains up to 0.16 eV too much by exchange with itself, so it may be bound that much less.", "At a charge of +1 the defect can capture an electron from the conduction-band bottom, which frees 1.17 eV. The atoms then move, by 2.1 amu^½ Å in mass-weighted distance, and give 0.14 eV to phonons, so the emission peaks at 1.03 eV. Of that relaxation, 0.02 eV is the correction for the cell's size, mostly for the ions' polarisation beyond it. The motion and its forces are only those within the cell. By the forces that set off that motion, the phonons' mean energy is 31 meV, and so the Huang–Rhys factor is 4.5. That makes the band 0.15 eV wide at half its height in the cold, and 0.21 eV at 300 K. The two states' parabolas cross 1.9 eV up, which is the classical barrier to capture without light. Any error in DD-RSH-CAM's gap passes into these energies. Stiff modes rule the phonons' mean energy, so the Huang–Rhys factor is a lower bound. This isn't the light of a transition within W's own d or f shells, which wasn't calculated. This hybrid's light, as it's calculated here, wasn't checked against measurement.", "Where W has a partly filled d or f shell, its levels are less sure, since its starting structures and spins come from semilocal functionals, and a hybrid too can misplace such a shell. That near the valence-band top, and at so high a charge, (+2/+1) may not lie in the gap at all, given the error of the correction for the cell's size."]}, "run_times": ["HSE06 single point, with a search for lower states, in our DFT code, 2 runs (54 to 55 atoms): 9 to 14 s each on one H200.", "HSE06 relaxation, with a search for lower states, in our DFT code, 7 runs (54 to 55 atoms): 13 to 24 s each on one H200.", "HSE06 band edges of the host in our DFT code (2 atoms): 6 s on 16 vCPUs (AMD EPYC).", "HSE06 relaxation, with a search for lower states, in our DFT code, 3 runs (55 atoms): 205 to 565 s each on 8 vCPUs (AMD EPYC, Intel Xeon).", "DD-RSH-CAM single point, with a search for lower states, in our DFT code, 2 runs (54 to 55 atoms): 11 to 16 s each on one H200.", "DD-RSH-CAM relaxation, with a search for lower states, in our DFT code, 6 runs (54 to 55 atoms): 10 to 35 s each on one H200.", "DD-RSH-CAM band edges of the host in our DFT code (2 atoms): 7 s on 16 vCPUs (AMD EPYC).", "DD-RSH-CAM relaxation, with a search for lower states, in our DFT code, 4 runs (55 atoms): 381 to 861 s each on 8 vCPUs (AMD EPYC, Intel Xeon).", "HSE06 single point of a reference in our DFT code (1 atoms): 14 s on 8 vCPUs (AMD EPYC).", "r²SCAN+rVV10 single point, with a search for lower states, in our DFT code, 5 runs (54 to 55 atoms): 52 to 78 s each on 8 vCPUs (AMD EPYC, Intel Xeon).", "r²SCAN+rVV10 single point of a reference in our DFT code (1 atoms): 5 s on 8 vCPUs (Intel Xeon).", "G₀W₀ of the host in our DFT code (2 atoms): 10 s on 16 vCPUs (Intel Xeon).", "G₀W₀ of a doped supercell in our DFT code (55 atoms): 53 s on 16 vCPUs (Intel Xeon)."]}